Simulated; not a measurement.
{"formula": "Na(O2)F2", "space_group": "P-1", "property": "magnetic ground state among collinear orders", "method": {"name": "r²SCAN+rVV10", "program": "dft", "known_error": "On insulators without a U in our tests, it told rightly whether a magnet has a net moment or is an antiferromagnet in 124 of 135, missed measured ordered moments by 0.4 μB on average, and gave an order to 9 of 22 that really have none. Its competing phases and elements may have used any of our builds. Put on one zero, their energies agreed within 0.13 meV per atom in nine of ten, but about one magnetic run in fifty ended in another state."}, "notes": ["The moments are spins alone, and a site's is that within a sphere whose radius is about 0.4 of its atom's shortest bond.", "Where the moments lie on non-metals, the gap in r²SCAN+rVV10 can be far narrower than a hybrid functional's."], "values": {"magnetic_order": "antiferromagnetic", "kind_of_order_is_decided_in_this_method": true, "net_moment_μB_per_formula_unit": 0.0, "site_moments_μB": {"O": [0.31, -0.31], "F": [0.06, -0.06]}}, "structure": {"cell": {"a": 3.367, "b": 3.407, "c": 6.033, "alpha": 90.37, "beta": 98.27, "gamma": 115.88}, "sites": [["Na", "1a", 0, 0, 0], ["O", "2i", 0.1589, 0.6564, 0.4912], ["F", "2i", 0.4023, 0.6831, 0.1922]], "relaxed_in": "r²SCAN+rVV10", "starting_structure": "a calculated one from the Alexandria database"}, "ground_state": {"method": "r²SCAN+rVV10", "program": "dft", "energy_above_hull_meV_per_atom": 36}, "notes_on_the_results": {"notes": ["The crystal's relaxation began in space group C2/m with 5 atoms in the primitive cell, and didn't keep that symmetry.", "Spins are parallel out to 1.15 Å, and opposed in all of the O–O pairs at 2.45 Å and in all at 2.91 Å. The spins form (1 0 −1) layers 1.0 to 1.9 Å apart, two up and two down.", "This is the lowest state found from 17 collinear starts. With the two compared states relaxed and with the full k-points, this state lies 3.6 meV per O below parallel spins.", "Parallel spins gain 41 meV per O by a distortion that changes the crystal's symmetry, to which an opposed order led, and the comparison allows for that."]}}